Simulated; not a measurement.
{"material": "amorphous SiO₂/largely crystalline HfO₂ with an oxide layer of 75% Pb and 25% Th", "family": "dipole layers between amorphous silica and largely crystalline hafnia", "design": {"dopant": "Pb", "codopant": "Th", "share": 25}, "added_cations_1e14_per_cm2": {"Pb": 5.44, "Th": 1.81}, "method": "Learned potentials made this structure. NEP89 quenched the two films, and PET-MAD relaxed them, and then, with every mass set to 25 u, melted the middle of the stack at 5000 K, held it at 3200 K for 4.5 ps, cooled it to 1400 K in 9 ps and then to 100 K, and relaxed it. r²SCAN at 500 eV (PAW, Γ point, dipole correction) then relaxed it for up to 12 steps, towards 0.12 eV/Å. Atoms tagged 0 stayed where the potentials put them, and those tagged 2 moved as one body. The undoped stacks' and crystalline oxides' values were calculated beforehand in the DFT code, with the same PAW files. A threshold shift is the vacuum step of a blank, which is the same stack with a layer of HfO₂, less this stack's.", "check_against_measurements": "This method missed its check: for six elements, differences between mean shifts were 0.32 V off, where 0.25 was allowed and predicting no change gives 0.44. That supports a large change's direction, and not its size. The other quantities are unchecked. No measured shift was compared for Pb. No measured shift was compared for Th.", "limits": "There is no silicon channel, gate metal or fixed charge, and the layer was put at the interface by hand. The potentials have no explicit long-range electrostatics. PET-MAD's energies favour large dipoles more than r²SCAN's do, so it probably exaggerates differences between layers. The slab's free faces can set its gap. The melt's height is fixed by an assumed volume for each oxide, which the added thickness mostly repeats.", "note": "This is one small glass. Its step scatters from glass to glass by 0.6 to 1.2 V, depending on the layer, so only the mean of many is a prediction. A state's shares are as the DFT code divides it among the atoms, and another division would give other shares.", "zero_of_the_shifts": "The blank only adds HfO₂ to HfO₂, which should shift nothing, yet its vacuum step lies 0.26 ± 0.05 V from that of the stack with no layer, for an unknown cause. So the zero of these shifts is unsure by about that much, and those from the blank were mostly more negative than the measured ones.", "threshold_shift_of_all_cells_V": {"mean": -0.705, "standard_error": 0.078, "cells": 128, "mean_from_the_stack_with_no_layer": -0.44}, "r2SCAN": {"vacuum_step_hafnia_less_silica_eV": 0.163, "slab_gap_eV": 2.748, "highest_filled_state_shares": {"Si": 0.02, "O": 0.71, "Hf": 0.01, "Pb": 0.26, "Th": 0.0}, "lowest_empty_state_shares": {"Si": 0.01, "O": 0.31, "Hf": 0.01, "Pb": 0.66, "Th": 0.0}, "threshold_shift_V": -1.996, "largest_force_left_eV_per_angstrom": 0.099, "dopants": {"Pb": {"effective_coordination_number": 3.16, "oxygen_bond_angstrom": 2.306, "share_of_its_oxygens_on_Si": 0.61, "share_of_its_oxygens_on_Hf": 0.5}, "Th": {"effective_coordination_number": 7.21, "oxygen_bond_angstrom": 2.379, "share_of_its_oxygens_on_Si": 0.27, "share_of_its_oxygens_on_Hf": 0.87}}, "Si_O_Si_bridges": 42, "oxygens_on_one_Si": 12, "O_O_bonds": 0}, "structure_from_the_learned_potentials": {"cell_angstrom": [10.5, 10.5, 30.0], "elements": "Si O O O O Si O Si O O O O O O O O Si O O O O Si Si O Si Si Si Si O O O O O O O O O Si O O O Si Si O O O Si O Si Si Si Si O O Si O O O O O O O Si Si O O Si Si O Si O O Hf O O O Hf O O Hf O Hf Hf Hf O O O Hf Hf Hf O O O O O O O O O O O Hf O Hf Hf O O O Hf Hf O Hf O Hf O O O O O Hf Hf O O O O O Hf O O O O Hf Hf O Hf O O O O O O O Hf Hf O O Pb Th O O O Pb Pb Pb O O O O Pb Pb O Th", "tags": "111110011001101000000000011101110111111111001001100110110110101100000001212111111121211212121212122122221121111111212222212221112212211122221222111111111111111111", "positions_angstrom": [[1.576, 8.093, 12.816], [7.272, 1.998, 13.746], [9.01, 6.244, 10.948], [2.38, 6.824, 12.138], [4.072, 0.064, 10.556], [8.188, 0.898, 6.966], [1.486, 5.811, 5.317], [2.631, 0.134, 11.318], [2.713, 4.214, 11.852], [5.612, 6.841, 7.314], [10.018, 4.666, 8.576], [6.843, 4.809, 11.968], [6.135, 3.566, 15.407], [2.063, 1.444, 7.937], [8.792, 8.94, 10.519], [3.98, 1.221, 5.988], [5.26, 0.381, 6.559], [0.76, 6.857, 7.632], [5.217, 0.581, 8.16], [10.128, 4.132, 6.07], [8.543, 2.496, 7.293], [6.962, 6.324, 8.112], [1.515, 7.2, 6.226], [6.756, 0.891, 6.154], [4.861, 9.972, 9.268], [2.683, 5.687, 11.044], [9.66, 2.468, 10.704], [8.66, 1.27, 13.295], [9.312, 0.175, 5.992], [2.503, 1.594, 12.033], [0.378, 3.134, 11.539], [4.137, 5.753, 10.403], [3.102, 7.544, 6.44], [9.002, 5.92, 17.451], [6.282, 8.137, 18.879], [2.382, 9.456, 12.366], [6.278, 9.452, 9.915], [10.117, 4.816, 17.22], [1.544, 10.435, 10.152], [10.3, 1.683, 9.417], [6.829, 5.465, 9.52], [6.803, 2.081, 15.334], [1.259, 4.335, 6.03], [4.125, 8.691, 8.575], [1.506, 5.689, 9.933], [7.865, 5.227, 7.247], [2.407, 1.551, 6.307], [7.889, 7.704, 12.72], [1.752, 3.001, 12.367], [0.943, 5.465, 8.453], [9.067, 4.085, 7.325], [7.763, 9.152, 9.288], [8.528, 10.228, 13.687], [0.387, 9.993, 7.856], [9.079, 7.755, 11.638], [9.928, 3.573, 18.307], [1.448, 0.438, 5.611], [8.899, 1.43, 11.69], [0.772, 2.004, 16.303], [7.754, 7.709, 8.545], [8.558, 3.625, 10.377], [8.077, 10.421, 8.311], [7.902, 5.081, 10.766], [0.319, 2.878, 15.036], [0.643, 8.482, 5.674], [5.111, 9.277, 6.235], [0.287, 9.986, 6.233], [4.492, 8.036, 7.118], [2.027, 2.975, 5.573], [0.948, 0.635, 8.857], [1.867, 4.512, 7.534], [1.522, 3.224, 13.958], [8.483, 9.726, 23.144], [7.986, 4.562, 19.589], [4.602, 9.719, 24.631], [9.854, 1.986, 14.101], [10.183, 0.917, 20.532], [8.825, 0.644, 18.919], [5.988, 2.753, 20.498], [2.367, 6.344, 18.983], [6.195, 5.692, 17.577], [4.954, 7.898, 20.579], [0.648, 0.965, 24.242], [2.34, 9.729, 19.222], [7.368, 0.977, 22.861], [8.834, 6.344, 21.016], [5.972, 6.117, 20.433], [5.9, 0.972, 24.255], [7.544, 6.397, 18.917], [3.24, 6.21, 23.15], [6.038, 0.574, 18.749], [1.793, 9.712, 24.669], [1.18, 5.169, 17.571], [4.602, 6.214, 24.632], [0.697, 5.888, 20.182], [1.795, 6.21, 24.669], [1.166, 8.044, 18.89], [7.048, 6.226, 24.683], [1.798, 2.711, 24.668], [0.705, 2.757, 20.459], [4.652, 4.47, 22.667], [0.651, 7.963, 24.246], [4.649, 0.967, 22.67], [0.65, 4.463, 24.245], [4.747, 4.571, 16.821], [3.377, 9.99, 17.295], [4.606, 2.722, 24.624], [8.762, 2.545, 20.982], [4.523, 1.186, 17.249], [10.231, 7.881, 20.468], [3.386, 2.804, 16.72], [4.842, 1.05, 20.599], [3.578, 4.534, 18.916], [9.783, 4.396, 20.554], [9.895, 0.977, 22.658], [3.458, 1.194, 19.113], [9.9, 7.971, 22.662], [4.653, 7.962, 22.672], [9.853, 9.726, 24.616], [5.899, 4.472, 24.257], [8.486, 6.226, 23.15], [3.434, 6.258, 20.949], [7.371, 7.974, 22.865], [7.048, 2.724, 24.677], [7.045, 9.724, 24.674], [8.769, 9.749, 21.073], [4.757, 4.393, 20.592], [4.728, 5.669, 14.997], [2.122, 0.962, 22.854], [9.854, 6.221, 24.623], [6.027, 9.714, 20.945], [8.484, 2.727, 23.146], [3.238, 9.713, 23.152], [8.798, 8.132, 19.06], [7.45, 9.675, 19.533], [5.584, 2.952, 17.816], [9.897, 4.474, 22.661], [2.126, 7.961, 22.86], [7.37, 4.479, 22.866], [2.122, 4.462, 22.855], [3.544, 2.757, 21.104], [9.856, 2.722, 24.618], [5.901, 7.97, 24.259], [3.238, 2.714, 23.147], [0.069, 8.046, 12.192], [0.801, 9.701, 20.749], [4.741, 8.096, 16.882], [7.556, 2.6, 18.684], [3.68, 7.998, 19.022], [10.158, 4.253, 15.642], [0.901, 0.674, 18.682], [5.152, 3.885, 10.678], [2.341, 5.891, 15.018], [9.952, 0.235, 16.799], [8.043, 1.895, 16.382], [3.368, 6.324, 17.077], [1.683, 7.947, 14.394], [5.702, 0.911, 15.631], [6.849, 5.436, 14.331], [6.623, 9.347, 13.254], [3.496, 9.751, 20.941], [1.824, 2.825, 18.465]]}, "structure_after_r2SCAN": {"cell_angstrom": [10.5, 10.5, 30.0], "elements": "Si O O O O Si O Si O O O O O O O O Si O O O O Si Si O Si Si Si Si O O O O O O O O O Si O O O Si Si O O O Si O Si Si Si Si O O Si O O O O O O O Si Si O O Si Si O Si O O Hf O O O Hf O O Hf O Hf Hf Hf O O O Hf Hf Hf O O O O O O O O O O O Hf O Hf Hf O O O Hf Hf O Hf O Hf O O O O O Hf Hf O O O O O Hf O O O O Hf Hf O Hf O O O O O O O Hf Hf O O Pb Th O O O Pb Pb Pb O O O O Pb Pb O Th", "tags": "111110011001101000000000011101110111111111001001100110110110101100000001212111111121211212121212122122221121111111212222212221112212211122221222111111111111111111", "positions_angstrom": [[1.555, 8.111, 12.808], [7.306, 1.91, 13.503], [9.026, 6.23, 10.92], [2.395, 6.896, 12.072], [4.06, 0.036, 10.549], [8.188, 0.898, 6.966], [1.486, 5.811, 5.317], [2.62, 0.137, 11.304], [2.704, 4.258, 11.834], [5.612, 6.841, 7.314], [10.018, 4.666, 8.576], [6.864, 4.804, 11.95], [6.133, 3.433, 15.161], [2.063, 1.444, 7.937], [8.792, 8.925, 10.515], [3.98, 1.221, 5.988], [5.26, 0.381, 6.559], [0.76, 6.857, 7.632], [5.217, 0.581, 8.16], [10.128, 4.132, 6.07], [8.543, 2.496, 7.293], [6.962, 6.324, 8.112], [1.515, 7.2, 6.226], [6.756, 0.891, 6.154], [4.861, 9.972, 9.268], [2.705, 5.724, 11.026], [9.671, 2.472, 10.626], [8.68, 1.141, 13.106], [9.312, 0.175, 5.992], [2.538, 1.634, 11.919], [0.388, 3.151, 11.449], [4.168, 5.762, 10.401], [3.102, 7.544, 6.44], [9.018, 5.754, 17.197], [6.291, 7.946, 18.61], [2.335, 9.503, 12.384], [6.28, 9.456, 9.908], [10.134, 4.648, 16.992], [1.526, 10.426, 10.145], [10.321, 1.725, 9.324], [6.828, 5.466, 9.51], [6.824, 1.965, 15.088], [1.259, 4.335, 6.03], [4.125, 8.691, 8.575], [1.53, 5.7, 9.911], [7.865, 5.227, 7.247], [2.407, 1.551, 6.307], [7.829, 7.643, 12.667], [1.759, 3.012, 12.284], [0.943, 5.465, 8.453], [9.067, 4.085, 7.325], [7.768, 9.15, 9.293], [8.496, 10.108, 13.492], [0.387, 9.993, 7.856], [9.058, 7.735, 11.639], [9.961, 3.424, 18.09], [1.448, 0.438, 5.611], [8.949, 1.339, 11.513], [0.764, 1.835, 16.133], [7.754, 7.709, 8.545], [8.547, 3.615, 10.336], [8.077, 10.421, 8.311], [7.907, 5.078, 10.745], [0.306, 2.707, 14.877], [0.643, 8.482, 5.674], [5.111, 9.277, 6.235], [0.287, 9.986, 6.233], [4.492, 8.036, 7.118], [2.027, 2.975, 5.573], [0.948, 0.635, 8.857], [1.867, 4.512, 7.534], [1.534, 3.14, 13.872], [8.518, 9.528, 22.873], [7.982, 4.378, 19.318], [4.637, 9.521, 24.359], [9.92, 1.803, 13.885], [10.214, 0.717, 20.28], [8.855, 0.449, 18.648], [6.012, 2.557, 20.219], [2.39, 6.162, 18.742], [6.212, 5.504, 17.273], [4.98, 7.707, 20.318], [0.684, 0.766, 23.97], [2.372, 9.525, 18.971], [7.403, 0.779, 22.59], [8.863, 6.153, 20.743], [5.986, 5.921, 20.156], [5.935, 0.774, 23.983], [7.555, 6.206, 18.639], [3.275, 6.012, 22.879], [6.074, 0.378, 18.473], [1.828, 9.514, 24.397], [1.207, 5.001, 17.276], [4.638, 6.016, 24.361], [0.717, 5.67, 19.898], [1.83, 6.011, 24.398], [1.186, 7.849, 18.638], [7.083, 6.028, 24.411], [1.833, 2.513, 24.397], [0.729, 2.544, 20.206], [4.688, 4.272, 22.396], [0.686, 7.765, 23.974], [4.684, 0.769, 22.398], [0.685, 4.264, 23.973], [4.73, 4.367, 16.584], [3.431, 9.779, 17.017], [4.641, 2.524, 24.352], [8.783, 2.348, 20.697], [4.558, 0.989, 16.981], [10.241, 7.698, 20.202], [3.39, 2.587, 16.471], [4.873, 0.854, 20.333], [3.61, 4.346, 18.637], [9.788, 4.21, 20.287], [9.93, 0.778, 22.386], [3.493, 0.988, 18.836], [9.935, 7.773, 22.39], [4.688, 7.764, 22.401], [9.888, 9.528, 24.344], [5.934, 4.274, 23.985], [8.521, 6.028, 22.879], [3.458, 6.059, 20.677], [7.406, 7.776, 22.593], [7.084, 2.525, 24.405], [7.08, 9.525, 24.402], [8.809, 9.541, 20.795], [4.79, 4.19, 20.331], [4.654, 5.446, 14.748], [2.157, 0.764, 22.582], [9.889, 6.022, 24.352], [6.068, 9.52, 20.685], [8.519, 2.528, 22.874], [3.274, 9.515, 22.88], [8.814, 7.941, 18.788], [7.472, 9.479, 19.264], [5.604, 2.749, 17.55], [9.932, 4.276, 22.39], [2.161, 7.763, 22.589], [7.405, 4.281, 22.595], [2.157, 4.264, 22.584], [3.564, 2.563, 20.814], [9.891, 2.524, 24.346], [5.936, 7.771, 23.988], [3.273, 2.516, 22.875], [0.046, 8.03, 12.194], [0.843, 9.505, 20.491], [4.768, 7.925, 16.615], [7.589, 2.404, 18.417], [3.701, 7.814, 18.765], [10.095, 4.069, 15.427], [0.94, 0.472, 18.425], [5.151, 3.879, 10.768], [2.293, 5.803, 14.862], [10.02, -0.003, 16.587], [8.066, 1.768, 16.119], [3.389, 6.165, 16.846], [1.672, 7.926, 14.373], [5.74, 0.763, 15.34], [6.841, 5.426, 14.318], [6.531, 9.307, 13.157], [3.535, 9.561, 20.671], [1.872, 2.632, 18.266]]}, "run_times": ["melt and quench of 2 cells with the learned potential PET-MAD, 64 runs (162 atoms): 2,107 to 6,017 s each on 4 vCPUs (AMD EPYC, Intel Xeon).", "r²SCAN relaxation, 128 runs (162 atoms): 150 to 1,161 s each on 16 vCPUs (AMD EPYC, Intel Xeon).", "HSE06 single point, 4 runs (162 atoms): 513 to 1,019 s each on 16 vCPUs (AMD EPYC, Intel Xeon)."]}